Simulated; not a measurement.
{"formula": "CuMg30TiO32", "space_group": "P4/mmm", "property": "relaxed structure and formation energy", "method": {"name": "r²SCAN+U (U = 1.4 eV on Ti)", "program": "dft", "known_error": "On oxides and halides with a U in our tests, it missed measured formation enthalpies by 0.03 eV per atom and volumes by 1% on average. Its competing phases and elements may have used any of our builds. Put on one zero, their energies agreed within 0.13 meV per atom in nine of ten, but about one magnetic run in fifty ended in another state."}, "notes": ["A learned potential took the relaxation's first steps, and DFT finished it. No distortion of lower symmetry was looked for, except any that an order of spins or orbitals brings, so the crystal may be unstable against one.", "The hull is built from a list of measured and predicted phases of these elements, in the same method. Most of those were relaxed by a learned potential and then loosely by DFT, which in a few left the potential's cell as it was.", "The energies of the metals with a U, and of O₂, F₂ and Cl₂, each have a shift that is fitted to measured formation enthalpies.", "A label such as Mg1 counts that element's sites, in the structure's order.", "The formation energy is relative to fcc Cu, hcp Mg, Ti's fitted energy and O₂'s fitted energy.", "The relaxed crystal is itself among the listed phases, one from the Materials Project.", "r²SCAN binds monovalent Cu in oxides too weakly against divalent Cu and the metal, by about 0.1 eV for each Cu atom in our test against measurement. So it makes Cu₂O unstable against CuO and Cu, though the real one is stable.", "In our tests on six oxides and oxyhalides of Ti or V with one d electron, the gap in r²SCAN with a U was 0.1 to 0.7 eV too narrow in three, but about 0.8 too wide in the three whose measured gaps are only 0.1 to 0.2 eV.", "r²SCAN+U can choose the wrong magnetic order, or give one to a crystal that really has none.", "A U can give moments to a compound with one d electron that really has none, as it does the metal SrVO₃, and VO₂, whose ions really pair."], "caution": "Some of these results are doubtful; see the notes after them.", "structure": {"cell": {"a": 8.433, "c": 8.438}, "sites": [["Cu", "1a", 0, 0, 0], ["Mg", "1c", 0.5, 0.5, 0], ["Mg", "1d", 0.5, 0.5, 0.5], ["Mg", "2e", 0, 0.5, 0.5], ["Mg", "2f", 0, 0.5, 0], ["Mg", "4j", 0.2483, 0.2483, 0], ["Mg", "4k", 0.2514, 0.2514, 0.5], ["Mg", "8s", 0.2517, 0, 0.245], ["Mg", "8t", 0.2501, 0.5, 0.2489], ["Ti", "1b", 0, 0, 0.5], ["O", "2g", 0, 0, 0.2684], ["O", "2h", 0.5, 0.5, 0.2509], ["O", "4i", 0, 0.5, 0.2523], ["O", "4l", 0.2611, 0, 0], ["O", "4m", 0.2512, 0, 0.5], ["O", "4n", 0.2514, 0.5, 0], ["O", "4o", 0.2502, 0.5, 0.5], ["O", "8r", 0.2491, 0.2491, 0.2503]], "relaxed_in": "r²SCAN+U (U = 1.4 eV on Ti)", "before_relaxation": {"source": "a calculated one from the Materials Project", "space_group": "P4/mmm", "cell": {"a": 8.537, "c": 8.533}, "sites": [["Cu", "1a", 0, 0, 0], ["Mg", "1c", 0.5, 0.5, 0], ["Mg", "1d", 0.5, 0.5, 0.5], ["Mg", "2e", 0, 0.5, 0.5], ["Mg", "2f", 0, 0.5, 0], ["Mg", "4j", 0.2483, 0.2483, 0], ["Mg", "4k", 0.2509, 0.2509, 0.5], ["Mg", "8s", 0.2516, 0, 0.2454], ["Mg", "8t", 0.2501, 0.5, 0.249], ["Ti", "1b", 0, 0, 0.5], ["O", "2g", 0, 0, 0.2698], ["O", "2h", 0.5, 0.5, 0.2509], ["O", "4i", 0, 0.5, 0.2523], ["O", "4l", 0.2609, 0, 0], ["O", "4m", 0.2507, 0, 0.5], ["O", "4n", 0.2512, 0.5, 0], ["O", "4o", 0.25, 0.5, 0.5], ["O", "8r", 0.2491, 0.2491, 0.2504]]}}, "values": {"formation_energy_eV_per_atom": -2.969, "energy_above_hull_meV_per_atom": 46, "band_gap_eV": 1.48, "density_g_per_cm3": 3.74, "volume_Å3_per_atom": 9.38, "magnetic_order": "ferromagnetic", "kind_of_order_is_decided_in_this_method": false, "net_moment_μB_per_formula_unit": 1.0, "dimensions_of_bonding": 3, "is_polar": false, "nearest_neighbours_Å": {"Ti–O": 1.95, "Mg–O": 2.01, "Cu–O": 2.2}, "neighbours": {"Cu": "6 O (4 at 2.20 and 2 at 2.26 Å) [CuO₆ octahedron]", "Mg1, Mg2, Mg3, Mg4, Mg5, Mg6, Mg7 and Mg8": "6 O at 2.01 to 2.15 Å [MgO₆ octahedron, angles 85 to 98°]", "Ti": "6 O (2 at 1.95 and 4 at 2.12 Å) [TiO₆ octahedron]", "O1": "1 Ti at 1.95 Å, 4 Mg at 2.13 Å and 1 Cu at 2.26 Å", "O2, O3, O6, O7 and O8": "6 Mg at 2.09 to 2.13 Å", "O4": "5 Mg (1 at 2.01, 2 at 2.07 and 2 at 2.10 Å) and 1 Cu at 2.20 Å", "O5": "5 Mg (1 at 2.10, 2 at 2.12 and 2 at 2.15 Å) and 1 Ti at 2.12 Å"}, "shortest_distances_of_other_pairs_Å": {"Mg–Mg": 2.94, "Cu–Mg": 2.96, "Mg–Ti": 3.0}, "lowest_mixture_of_other_formulas": [{"formula": "MgO", "space_group": "Fm-3m", "share_of_atoms": 0.906, "formation_energy_eV_per_atom": -3.047, "structure_is_from": "the Materials Project"}, {"formula": "MgTiO3", "space_group": "R-3", "share_of_atoms": 0.078, "formation_energy_eV_per_atom": -3.251, "structure_is_from": "the Materials Project"}, {"formula": "Cu", "share_of_atoms": 0.016}], "energy_above_that_mixture_meV_per_atom": 46}, "notes_on_the_results": {"notes": ["Through its 6 O, Cu shares edges with 12 Mg, and corners with 4 Mg and 2 Ti. Through its 6 O, each Mg shares edges with 0 to 1 Cu, 10 to 12 Mg and 0 to 1 Ti, and corners with 0 to 2 Cu, 4 to 6 Mg (Mg–O–Mg 169 to 180°) and 0 to 2 Ti. Through its 6 O, Ti shares edges with 12 Mg, and corners with 2 Cu and 4 Mg.", "Another structure of this formula, one from the Materials Project in space group P4/mmm too, lies 5 meV per atom above the crystal, which counts as a tie, and has nearly the same volume.", "The magnetic order is undecided, since the lowest states are too close to rank with confidence. The spins lie 8.4 Å or more apart and hardly couple, so they would be paramagnetic at all but the lowest temperatures.", "Occupations of the d shells' natural orbitals, out of 1 for each spin, with U = 1.4 eV on Ti: Ti, majority 0.99, 0.27, 0.19, 0.13 × 2 and minority 0.24, 0.19, 0.12 × 2, 0.08.", "The electrons with a U may settle in several states, and this is the lowest that a search found in this cell.", "Whether the band gap is direct is left open, since the calculated cell is nearly 32 copies of a smaller one, whose bands it folds together."]}, "run_times": {"relaxation_and_ground_state": ["The learned potential PET-MAD, first guess at the structure, which DFT may not use (64 atoms): 18 s on 4 vCPUs (AMD EPYC).", "r²SCAN+U single point, 9 runs: from 25 s (64 atoms, 3×3×3 k-mesh, light settings) to 2.6 min (64 atoms, 96 k-points, spin-polarised) on 4 vCPUs (Intel Xeon), summing to 11 min.", "r²SCAN+U single point, 4 runs (spin-polarised): from 29 s (128 atoms, 8 k-points, light settings) to 41 s (64 atoms, 5×5×5 k-mesh) on 16 vCPUs, summing to 2.4 min.", "r²SCAN+U single point (128 atoms, 48 k-points, spin-polarised): 6 s on one H100 GPU.", "r²SCAN+U search for the lowest filling of the orbitals (64 atoms, 4 k-points, spin-polarised, light settings): 10 s on one H100 GPU.", "r²SCAN+U search for the lowest filling of the orbitals (64 atoms, 4 k-points, spin-polarised, light settings): 40 s on 4 vCPUs (Intel Xeon 6975P-C).", "r²SCAN+U relaxation (64 atoms, 3×3×3 k-mesh, spin-polarised, 5 steps): 94 s on 4 vCPUs (Intel Xeon 6975P-C).", "r²SCAN+U single point with band energies, 3 runs (64 atoms, 96 k-points, spin-polarised): from 41 s (bands at 36 k-points) to 1.8 min (bands at 54 k-points) on 16 vCPUs, summing to 3.9 min.", "Together these used 2.5 vCPU-hours and 16 s of an H100."]}}